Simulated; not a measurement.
{"formula": "La3Pd6Zn2", "space_group": "Im-3m", "property": "magnetic ground state among collinear orders", "method": {"name": "r²SCAN", "program": "dft", "known_error": "On metals with no moment on V to Ni or in an f shell in our tests, it told rightly whether a magnet has a net moment or is an antiferromagnet in 4 of 7, gave moments to 7 of 18 that have no magnetic order, and made weak magnets' moments several times too large. Its competing phases and elements may have used any of our builds. Put on one zero, their energies agreed within 0.13 meV per atom in nine of ten, but about one magnetic run in fifty ended in another state."}, "notes": ["The moments are spins alone, and a site's is that within a sphere whose radius is about 0.4 of its atom's shortest bond.", "This is the lowest state found from seven collinear starts."], "caution": "Some of these results are doubtful; see the notes after them.", "structure": {"cell": {"a": 9.66}, "sites": [["La", "12e", 0.3006, 0, 0], ["Pd", "24h", 0, 0.3309, 0.3309], ["Zn", "8c", 0.25, 0.25, 0.25]], "relaxed_in": "r²SCAN", "starting_structure": "a calculated one from the Alexandria database"}, "values": {"magnetic_order": "ferromagnetic", "kind_of_order_is_decided_in_this_method": false, "net_moment_μB_per_formula_unit": 0.63, "magnetisation_T": 0.033, "site_moments_μB": {"La": 0.05}, "spin_polarisation_at_fermi_level_percent": -13}, "ground_state": {"method": "r²SCAN", "program": "dft", "energy_above_hull_meV_per_atom": 36}, "notes_on_the_results": {"notes": ["Its moments are too faint for the states to be ranked, so the kind of order isn't decided.", "The polarisation is averaged over about 0.1 eV, and is negative since it favours the minority spin.", "DFT often gives a metal weak moments that the real one lacks, so this one's may not be real."]}}